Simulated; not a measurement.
{"formula": "Sb3Se4", "space_group": "C2/m", "property": "electric field gradients and quadrupole couplings", "method": {"name": "r²SCAN+rVV10", "program": "dft", "known_error": "In our tests on 74 crystals, 83 quadrupole couplings of various elements lay typically 10% from the measured ones, and within 25% four times in five, though small ones can be far off."}, "notes": ["The gradients are for atoms at rest. Vzz is the tensor's principal value of largest size. A coupling is the size of eQVzz/h, for the isotope's tabulated quadrupole moment Q (Stone, IAEA, INDC(NDS)-0833, 2021). A site's number counts its element's sites in the structure's order.", "Spin–orbit coupling is left out, which can move the gradients at and beside Sb. In our tests it moved some heavy elements' by next to nothing, and Bi's in Bi₂Se₃ by over half."], "caution": "Some of these results are doubtful; see the notes after them.", "structure": {"cell": {"a": 15.814, "b": 3.925, "c": 7.082, "beta": 112.61}, "sites": [["Sb", "2a", 0, 0, 0], ["Sb", "4i", 0.2578, 0, 0.2672], ["Se", "4i", 0.1356, 0, 0.4671], ["Se", "4i", 0.3779, 0, 0.0343]], "relaxed_in": "r²SCAN+rVV10", "starting_structure": "a calculated one from the Alexandria database"}, "values": {"sites": {"Sb1": {"Vzz_1e21_V_per_m2": -28.4, "asymmetry": 0.11, "Vzz_axis": "at 82° to its shortest bond (to Se)", "isotope": "121Sb", "quadrupole_coupling_size_MHz": 373, "highest_NQR_line_MHz": 112}, "Sb2": {"Vzz_1e21_V_per_m2": -6.99, "asymmetry": 0.97, "Vzz_axis": "along b", "isotope": "121Sb", "quadrupole_coupling_size_MHz": 91.8, "highest_NQR_line_MHz": 24.4}, "Se1": {"Vzz_1e21_V_per_m2": 9.63, "asymmetry": 0.47}, "Se2": {"Vzz_1e21_V_per_m2": -10.3, "asymmetry": 0.89}}}, "ground_state": {"method": "r²SCAN+rVV10", "program": "dft", "energy_above_hull_meV_per_atom": 137, "magnetic_order": "none"}, "notes_on_the_results": {"notes": ["By Löwdin's projections, Sb1's p orbital along the axis of Vzz holds 1.09 electrons, and the two across it 0.78 each on average; Sb2's p orbital along the axis of Vzz holds 0.88 electrons, and the two across it 0.82 each on average. These counts move charge from anions to cations, so they compare only between sites with like neighbours, and to about 0.03 electron. In our tests such counts followed large changes of a gradient, but not always those of about 10%.", "At Se1 and Se2, a coarser mesh of k-points may change the gradient by up to a quarter, or by 0.04 × 10²¹ V/m² where it is small.", "Where the asymmetry is near 1, Vzz's sign and axis say little.", "The remaining notes are on the crystal's structure and ground state.", "Another structure of this formula, one built by analogy with a form of Bi₃Se₄, in space group R-3m, whose strongest bonds, judged by their lengths, form layers, lies 33 meV per atom below the crystal."]}, "run_times": {"this_property": ["r²SCAN+rVV10 single point with electric field gradients, 2 runs (7 atoms): 15 s (1,024 k-points) and 30 s (2,160 k-points) on 16 vCPUs (AMD EPYC).", "r²SCAN+rVV10 single point (7 atoms, 450 k-points): 16 s on 16 vCPUs (AMD EPYC).", "Together these used 16 vCPU-minutes."]}}